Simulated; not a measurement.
{"formula": "Na3Li2NpO6", "space_group": "C2/m", "property": "Bader charges", "method": {"name": "r²SCAN, with Bader's analysis of the density", "program": "our DFT code", "known_error": "In our tests on over 100 crystals, our DFT code's and VASP's mean charges of an element differed by 0.01 e in the median, and by about 0.3 e at most, in perchlorates, where our DFT code's match a calculation with all the electrons."}, "notes": ["A Bader charge is not an oxidation state: in a salt it's usually smaller, and in an alloy it also counts how the atoms share the space.", "Our own script averages the atoms' charges, and gives any maximum of the density on a bond between two like atoms of a non-metal or metalloid to those atoms.", "The values leave out spin–orbit coupling.", "The remaining notes are on the crystal's structure and ground state.", "Where empty 5f levels set the gap, that in r²SCAN can be far narrower than a hybrid functional's, and we haven't tested it against measurement.", "With spin–orbit coupling a gap in r²SCAN is usually too narrow, so it needn't be nearer the real one than the gap without."], "values": {"mean_charges_e": {"Na": 0.87, "Li": 0.91, "Np": 2.85, "O": -1.21}, "mean_basin_volumes_Å3": {"Na": 7.8, "Li": 3.2, "Np": 13.0, "O": 15.6}}, "structure": {"cell": {"a": 5.406, "b": 9.414, "c": 5.632, "beta": 108.13}, "sites": [["Na", "2a", 0, 0, 0], ["Na", "4g", 0, 0.3195, 0], ["Li", "4h", 0, 0.1681, 0.5], ["Np", "2d", 0, 0.5, 0.5], ["O", "4i", 0.2663, 0, 0.7142], ["O", "8j", 0.2263, 0.3458, 0.7125]], "relaxed_in": "r²SCAN", "starting_structure": "a calculated one from the Alexandria database"}, "ground_state": {"method": "r²SCAN", "program": "our DFT code", "energy_above_hull_meV_per_atom": 8, "magnetic_order": "none"}, "run_times": {"this_property": ["Our DFT code, r²SCAN single point with Bader charges (12 atoms, 288 k-points): 36 s on 4 vCPUs (Intel Xeon)."]}}